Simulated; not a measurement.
{"formula": "Na2Ti3O7", "space_group": "P2_1/m", "property": "the optical frequencies, with the atoms that move in each", "method": {"name": "lattice dynamics at Γ, starting from the crystal as relaxed in r²SCAN+rVV10", "program": "our DFT code", "run_in": "r²SCAN+rVV10", "as_run": ["Our DFT code calculated the vibrations at Γ from displacements in r²SCAN+rVV10, for the relaxed crystal."], "in_general": "The harmonic frequencies at the zone centre of the primitive cell are calculated in the ground state's own method and magnetic order, for a metal or an insulator. They leave out the longitudinal shift, anharmonicity and the rest of the zone, so they can't show that a crystal is stable. Against 15 or more crystals' measurements, r²SCAN's and HSE06's highest frequency was typically 2 or 3% off, more if soft. Our DFT code gives the force constants, or VASP the forces on displaced atoms, from which our own scripts take them. The scripts impose the crystal's symmetry and the acoustic sum rule, and find the modes."}, "notes": ["Our DFT code calculated the vibrations at Γ from displacements in r²SCAN+rVV10, for the relaxed crystal."], "values": {"lowest_optical_vibration_at_Γ_in_cm⁻¹": 74, "highest_vibration_at_Γ_without_the_longitudinal_shift_in_cm⁻¹": 917}, "structure": {"cell": {"a": 8.51, "b": 3.778, "c": 9.102, "beta": 101.77}, "sites": [["Na", "2e", -0.0019, 0.25, 0.1587], ["Na", "2e", 0.182, 0.25, 0.584], ["Ti", "2e", 0.5306, 0.25, 0.2804], ["Ti", "2e", 0.6479, 0.25, 0.9856], ["Ti", "2e", 0.751, 0.25, 0.6772], ["O", "2e", 0.3018, 0.25, 0.3162], ["O", "2e", 0.4145, 0.25, 0.0432], ["O", "2e", 0.5156, 0.25, 0.7538], ["O", "2e", 0.6486, 0.25, 0.4638], ["O", "2e", 0.7198, 0.25, 0.1889], ["O", "2e", 0.8274, 0.25, 0.9096], ["O", "2e", 0.9463, 0.25, 0.6527]], "relaxed_in": "r²SCAN+rVV10", "starting_structure": "a measured one from the Crystallography Open Database"}, "notes_on_the_results": {"notes": ["Optical vibrations at Γ in cm⁻¹, each with the element that has the largest share of its kinetic energy: 74 (90% Na), 76 (87% Na), 103 (36% Ti), 116 (62% Ti), 119 (80% Na), 120 (47% Na), 121 (88% Na), 121 (84% Na), 143 (69% Na), 153 (55% O), 156 (42% Na), 158 (56% O), 159 (68% Na), 172 (37% Ti), 175 (72% Ti), 195 (48% Na), 199 (57% Ti), 199 (65% Ti), 210 (56% Na), 220 (79% O), 222 (48% Na), 225 (81% O), 234 (46% Ti), 237 (37% Na), 238 (51% O), 253 (62% O), 256 (69% O), 261 (68% O), 261 (34% Na), 277 (67% O), 282 (55% Ti), 285 (82% O), 286 (50% Ti), 288 (76% O), 292 (59% O), 298 (70% O), 300 (70% O), 313 (52% O), 317 (77% O), 321 (54% O), 335 (72% O), 348 (50% Ti), 352 (86% O), 387 (83% O), 387 (77% O), 399 (96% O), 412 (74% O), 443 (87% O), 449 (89% O), 467 (95% O), 483 (89% O), 485 (91% O), 487 (85% O), 500 (85% O), 527 (93% O), 552 (75% O), 563 (76% O), 580 (72% O), 585 (96% O), 627 (98% O), 651 (98% O), 669 (67% O), 688 (69% O), 719 (89% O), 746 (88% O), 822 (79% O), 848 (81% O), 890 (77% O), 917 (82% O). In a polar crystal these are the transverse frequencies.", "Each element's frequency in cm⁻¹, if one of its atoms moved in every primitive cell, all in step, with the other atoms held, as a root mean square over sites and directions: Na 175, Ti 357 and O 471. That leaves out the forces between an atom and its own copies, the nearest 3.8 Å away, so an atom that moved alone could be far faster. The root mean square of all the frequencies at Γ, with the three acoustic ones as zero, is 408 cm⁻¹."]}, "run_times": {"this_calculation": ["Our DFT code, r²SCAN+rVV10 finite-difference Γ-point phonons with their ground state (24 atoms, 36 k-points): 44 min on 16 vCPUs (AMD EPYC)."]}}